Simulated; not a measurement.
{"formula": "Ir4Al", "space_group": "I4/m", "property": "Mössbauer parameters", "of": {"nucleus": "193Ir"}, "method": {"name": "r²SCAN", "program": "dft", "known_error": "These runs use's own PAW data, which differ from the ground state's."}, "notes": ["Spin–orbit coupling is left out, which can move the gradients at and beside Ir. In our tests it moved some heavy elements' by next to nothing, and Bi's in Bi₂Se₃ by over half."], "structure": {"cell": {"a": 6.041, "c": 3.861}, "sites": [["Ir", "8h", 0.1959, 0.3975, 0], ["Al", "2a", 0, 0, 0]], "relaxed_in": "r²SCAN", "starting_structure": "a calculated one from the Alexandria database"}, "values": {"sites": {"Ir": {"isomer_shift_mm_per_s": -0.01, "quadrupole_splitting_mm_per_s": 1.22, "Vzz_1e21_V_per_m2": 7.41, "asymmetry": 0.66, "Vzz_axis": "at right angles to c"}}}, "ground_state": {"method": "r²SCAN", "program": "dft", "energy_above_hull_meV_per_atom": 87, "magnetic_order": "none"}, "notes_on_the_results": {"notes": ["The parameters are for atoms at rest. Velocities are for the γ ray of 73 keV. The splitting has the sign of eQVzz, for the ground level's tabulated quadrupole moment Q of +751 mb (Stone, IAEA, INDC(NDS)-0833, 2021).", "By Löwdin's projections in the DFT code, Ir's d orbitals hold 7.93 electrons, and dxy + dx²−y² − (dxz + dyz)/2 − dz² is 0.00, with z along the axis of Vzz. These counts move charge from anions to cations, so they compare only between sites with like neighbours, and to about 0.03 electron. A positive imbalance makes Vzz more positive, but uneven p orbitals, which aren't counted, often outweigh it.", "The isomer shift is against Ir metal, from the density at the nucleus by a straight line that is fitted to the measured shifts of 7 sites. So few sites make the known error itself unsure, and five of them are complex ions, which we calculated in salts of our own choice."]}, "run_times": {"this_property": ["r²SCAN single point with electric field gradients (5 atoms, 5,625 k-points): 46 s on 4 vCPUs (Intel Xeon).", "r²SCAN single point with electric field gradients on a coarser k-mesh as a check (5 atoms, 2,916 k-points): 32 s on 4 vCPUs (Intel Xeon).", "r²SCAN single point (5 atoms, 1,215 k-points): 11 s on 4 vCPUs (AMD EPYC).", "Together these used 5.9 vCPU-minutes."]}}